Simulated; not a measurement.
{"formula": "Ac3ScRh2O9", "space_group": "P-3m1", "property": "spin–orbit splittings at the band edges", "method": {"name": "r²SCAN with spin–orbit coupling", "program": "dft", "known_error": "In our tests on 11 semiconductors with no atom heavier than tellurium, r²SCAN's split-off energies were typically 5% under the measured ones (in Carrier and Wei, arXiv:cond-mat/0403409), while its gaps are usually too narrow, and its spin splittings have had only one test against measurement (Sakano et al., arXiv:1205.3005)."}, "notes": ["The bands, and so the gap, were made self-consistent with spin–orbit coupling, with no atom moved.", "The crystal has an inversion, which with time reversal keeps every level twofold, so no band's spins are split.", "The remaining notes are on the crystal's structure and ground state.", "In our tests on compounds of Rh, Ir, Pd, Pt or Au with oxygen or a halogen, the gap in r²SCAN was typically 30 to 50% narrower than HSE06's, which may itself be too wide."], "structure": {"cell": {"a": 5.697, "c": 7.002}, "sites": [["Sc", "1a", 0, 0, 0], ["Rh", "2d", "1/3", "2/3", 0.3298], ["Ac", "1b", 0, 0, 0.5], ["Ac", "2d", "1/3", "2/3", 0.8191], ["O", "3f", 0.5, 0, 0.5], ["O", "6i", 0.1677, 0.8323, 0.1692]], "relaxed_in": "r²SCAN", "starting_structure": "a calculated one from the Alexandria database"}, "values": {"r²SCAN_gap_without_the_coupling_eV": 1.43, "r²SCAN_gap_with_the_coupling_eV": 1.41, "valence_top_at": "Γ", "conduction_bottom_at": "Γ", "valence_spin_splitting_meV": 0, "valence_spin_splitting_coefficient_α_eV_Å": 0, "conduction_spin_splitting_meV": 0, "conduction_spin_splitting_coefficient_α_eV_Å": 0}, "ground_state": {"method": "r²SCAN", "program": "dft", "energy_above_hull_meV_per_atom": 32, "magnetic_order": "none"}, "notes_on_the_results": {"notes": ["Without the coupling, neither edge is a threefold level that lies clear of the other bands, so no split-off energy is given."]}, "run_times": {"this_property": ["r²SCAN+SOC single point with band energies (15 atoms, 4×4×4 k-mesh, with a search for the band edges over many further k-points): 82 s on 16 vCPUs (AMD EPYC)."]}}